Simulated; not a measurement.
{"formula": "LaCoTeO6", "space_group": "P312", "property": "infrared spectrum", "method": {"name": "r²SCAN+U (U = 2.3 eV on Co), from the harmonic vibrations at Γ and the Born charges", "program": "dft", "known_error": "In our tests of r²SCAN on 200 measured infrared and Raman lines of 41 crystals, half of the frequencies were within 1.6% and nine in ten within 7%, soft ones worst, but no intensity was compared with a measurement."}, "notes": ["By symmetry, the optical modes are 3A1, seen in Raman spectra alone; 5A2, seen in infrared spectra alone; and 8E, seen in both Raman and infrared spectra.", "Only a few kinds of bond are examined in naming a mode's motion, so it may also stretch others.", "The lines are at their harmonic, transverse frequencies. Stability away from Γ wasn't calculated. Intensities are areas, averaged over directions and for a mole of the formula as it's written. A relative one has the largest as 100, and is null where symmetry forbids the line. Brackets give the direction of the field that is absorbed. Only the main shares of the kinetic energy are given.", "The values leave out spin–orbit coupling.", "The remaining notes are on the crystal's structure and ground state.", "In a compound of low-spin Fe, Co or Ni without moments, the gap in r²SCAN+U can be too wide as well as too narrow."], "values": {"infrared_active_lines": 13, "strongest_line_cm-1": 495, "its_intensity_km_per_mol": 2685, "total_intensity_km_per_mol": 6090, "highest_polar_longitudinal_frequency_cm-1": 731, "lines": [{"frequency_cm-1": 119, "symmetry": "E (⊥ c)", "relative_intensity": 13, "raman_active": true, "kinetic_energy": "La 66%"}, {"frequency_cm-1": 140, "symmetry": "A2 (∥ c)", "relative_intensity": 10, "raman_active": false, "kinetic_energy": "La 52%, O 36%"}, {"frequency_cm-1": 239, "symmetry": "A2 (∥ c)", "relative_intensity": 0, "raman_active": false, "kinetic_energy": "Te 51%, Co 36%"}, {"frequency_cm-1": 243, "symmetry": "E (⊥ c)", "relative_intensity": 3, "raman_active": true, "kinetic_energy": "O 97%"}, {"frequency_cm-1": 285, "symmetry": "A2 (∥ c)", "relative_intensity": 7, "raman_active": false, "kinetic_energy": "O 79%"}, {"frequency_cm-1": 329, "symmetry": "E (⊥ c)", "relative_intensity": 14, "raman_active": true, "kinetic_energy": "O 76%, Te 23%"}, {"frequency_cm-1": 353, "symmetry": "A1", "relative_intensity": null, "raman_active": true, "kinetic_energy": "O 100%"}, {"frequency_cm-1": 376, "symmetry": "E (⊥ c)", "relative_intensity": 3, "raman_active": true, "kinetic_energy": "Co 50%, O 28%, Te 22%"}, {"frequency_cm-1": 495, "symmetry": "E (⊥ c)", "relative_intensity": 100, "raman_active": true, "kinetic_energy": "O 71%, Co 26%", "motion": "stretches Co–O"}, {"frequency_cm-1": 524, "symmetry": "E (⊥ c)", "relative_intensity": 0, "raman_active": true, "kinetic_energy": "O 98%", "motion": "stretches Co–O"}, {"frequency_cm-1": 559, "symmetry": "A2 (∥ c)", "relative_intensity": 12, "raman_active": false, "kinetic_energy": "O 75%, Co 25%", "motion": "stretches Co–O"}, {"frequency_cm-1": 581, "symmetry": "E (⊥ c)", "relative_intensity": 13, "raman_active": true, "kinetic_energy": "O 98%", "motion": "stretches Te–O"}, {"frequency_cm-1": 598, "symmetry": "A1", "relative_intensity": null, "raman_active": true, "kinetic_energy": "O 100%", "motion": "stretches Co–O"}, {"frequency_cm-1": 618, "symmetry": "A2 (∥ c)", "relative_intensity": 37, "raman_active": false, "kinetic_energy": "O 79%", "motion": "stretches Te–O"}, {"frequency_cm-1": 685, "symmetry": "E (⊥ c)", "relative_intensity": 13, "raman_active": true, "kinetic_energy": "O 95%", "motion": "stretches Te–O"}, {"frequency_cm-1": 721, "symmetry": "A1", "relative_intensity": null, "raman_active": true, "kinetic_energy": "O 100%", "motion": "stretches Te–O"}]}, "structure": {"cell": {"a": 5.055, "c": 5.265}, "sites": [["La", "1a", 0, 0, 0], ["Co", "1d", "1/3", "2/3", 0.5], ["Te", "1f", "2/3", "1/3", 0.5], ["O", "6l", 0.0017, 0.3734, 0.7042]], "relaxed_in": "r²SCAN+U (U = 2.3 eV on Co)", "starting_structure": "a calculated one from the Alexandria database"}, "ground_state": {"method": "r²SCAN+U", "program": "dft", "energy_above_hull_meV_per_atom": 0, "magnetic_order": "none"}, "notes_on_the_results": {"notes": ["The Born charges, as means over directions and each element's atoms, are 4.62 for La, 2.17 for Co, 5.03 for Te and −1.97 for O. A line's dipole needn't follow from the mean Born charges, since their principal values run from 1.48 to 2.51 for Co, from 3.67 to 5.70 for Te and from −2.65 to −1.02 for O."]}, "run_times": {"this_property": ["r²SCAN+U DFPT Γ-point phonons, permittivity and Born charges with their ground state (9 atoms, 96 k-points, further k-points of its own for the field's response): 19 s on 16 vCPUs (AMD EPYC)."]}}